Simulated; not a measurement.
{"material": "amorphous SiO₂/largely crystalline HfO₂ with an oxide layer of 50% Dy and 50% Sm", "family": "dipole layers between amorphous silica and largely crystalline hafnia", "design": {"dopant": "Dy", "codopant": "Sm", "share": 50}, "added_cations_1e14_per_cm2": {"Dy": 3.63, "Sm": 3.63}, "method": "Learned potentials made this structure. NEP89 quenched the two films, and PET-MAD relaxed them, and then, with every mass set to 25 u, melted the middle of the stack at 5000 K, held it at 3200 K for 4.5 ps, cooled it to 1400 K in 9 ps and then to 100 K, and relaxed it. r²SCAN in our DFT code at 500 eV (PAW, Γ point, dipole correction) then relaxed it for up to 12 steps, towards 0.12 eV/Å. Atoms tagged 0 stayed where the potentials put them, and those tagged 2 moved as one body. The undoped stacks' and crystalline oxides' values were calculated beforehand in our DFT code, with the same PAW files. A threshold shift is the vacuum step of a blank, which is the same stack with a layer of HfO₂, less this stack's. The learned potential is poor for open 4f shells, so it melted Y in place of Dy, and only the DFT relaxation tells the two apart. There Dy is trivalent, with its 4f electrons held in the core, so their levels are left out of the gap. The learned potential is poor for open 4f shells, so it melted Y in place of Sm, and only the DFT relaxation tells the two apart. There Sm is trivalent, with its 4f electrons held in the core, so their levels are left out of the gap.", "check_against_measurements": "This method missed its check: for six elements, differences between mean shifts were 0.32 V off, where 0.25 was allowed and predicting no change gives 0.44. That supports a large change's direction, and not its size. The other quantities are unchecked. Measured with Dy alone, in other stacks: about −0.25 V from a 1 nm cap, of which an unknown share reached the interface (Van Elshocht et al., Journal of Vacuum Science and Technology B 27, 209, 2009). No measured shift was compared for Sm.", "limits": "There is no silicon channel, gate metal or fixed charge, and the layer was put at the interface by hand. The potentials have no explicit long-range electrostatics. PET-MAD's energies favour large dipoles more than r²SCAN's do, so it probably exaggerates differences between layers. The slab's free faces can set its gap. The melt's height is fixed by an assumed volume for each oxide, which the added thickness mostly repeats.", "note": "This is one small glass. Its step scatters from glass to glass by 0.6 to 1.2 V, depending on the layer, so only the mean of many is a prediction. A state's shares are as our DFT code divides it among the atoms, and another division would give other shares.", "caution": "Some of these results are doubtful; see the notes after them.", "zero_of_the_shifts": "The blank only adds HfO₂ to HfO₂, which should shift nothing, yet its vacuum step lies 0.26 ± 0.05 V from that of the stack with no layer, for an unknown cause. So the zero of these shifts is unsure by about that much, and those from the blank were mostly more negative than the measured ones.", "threshold_shift_of_all_cells_V": {"mean": -0.524, "standard_error": 0.077, "cells": 128, "mean_from_the_stack_with_no_layer": -0.259}, "r2SCAN": {"vacuum_step_hafnia_less_silica_eV": -0.089, "slab_gap_eV": 3.974, "highest_filled_state_shares": {"O": 0.95, "Si": 0.0, "Hf": 0.05, "Dy": 0.0, "Sm": 0.0}, "lowest_empty_state_shares": {"O": 0.41, "Si": 0.02, "Hf": 0.48, "Dy": 0.08, "Sm": 0.01}, "threshold_shift_V": -1.333, "largest_force_left_eV_per_angstrom": 0.089, "dopants": {"Dy": {"effective_coordination_number": 4.43, "oxygen_bond_angstrom": 2.229, "share_of_its_oxygens_on_Si": 0.63, "share_of_its_oxygens_on_Hf": 0.53}, "Sm": {"effective_coordination_number": 5.95, "oxygen_bond_angstrom": 2.358, "share_of_its_oxygens_on_Si": 0.29, "share_of_its_oxygens_on_Hf": 0.71}}, "Si_O_Si_bridges": 41, "oxygens_on_one_Si": 14, "O_O_bonds": 0}, "structure_from_the_learned_potentials": {"cell_angstrom": [10.5, 10.5, 29.0], "elements": "O O Si O O O O O O Si Si O Si Si Si O O O Si O O O Si O O O Si Si O O Si O O O Si O Si O O Si O O O O O Si O Si O Si Si O O Si Si Si O O O O O Si O O O O Si Si O O O O Hf Hf O Hf O O Hf O Hf O O Hf Hf O Hf O Hf O O O O O O Hf O O O O O Hf O Hf O O Hf Hf O O Hf O O O O O O O O O Hf O O O O Hf O O Hf Hf Hf O O Hf O Hf Hf O O O O O Hf O Dy O Sm Dy Dy O O O O Dy O O O Sm O Sm O O Sm O", "tags": "10000100011111010100010000011110100100011101110110011100100100010010101011121212111122212122221111112211112121212221212212112212111122222222112211111111111111111111", "positions_angstrom": [[5.312, 4.558, 10.083], [2.27, 1.735, 8.3], [4.449, 5.534, 6.102], [8.019, 7.15, 5.11], [8.524, 3.012, 6.334], [9.988, 2.169, 10.74], [5.318, 6.712, 5.361], [0.569, 9.319, 8.55], [6.514, 10.289, 7.6], [2.867, 0.768, 9.5], [9.053, 5.976, 11.356], [5.876, 8.571, 9.648], [2.354, 3.955, 12.985], [0.705, 1.52, 11.654], [6.81, 8.898, 8.417], [7.504, 0.6, 14.029], [5.598, 1.404, 5.737], [8.38, 9.073, 9.1], [6.651, 0.181, 6.002], [6.735, 7.722, 7.307], [9.37, 0.597, 7.753], [3.865, 1.4, 13.098], [8.494, 4.187, 7.447], [1.124, 5.967, 8.225], [9.398, 8.479, 6.8], [2.342, 7.92, 7.078], [1.857, 1.486, 6.712], [9.9, 3.617, 10.045], [4.198, 1.125, 10.34], [8.704, 4.572, 10.635], [6.319, 10.094, 13.72], [7.057, 4.287, 8.147], [5.851, 2.544, 11.731], [2.818, 5.676, 6.008], [5.484, 4.293, 8.492], [1.905, 5.548, 12.908], [4.62, 2.615, 6.234], [8.17, 0.663, 5.565], [8.886, 5.684, 7.03], [2.429, 6.942, 12.228], [8.018, 7.214, 11.383], [5.957, 5.193, 12.576], [1.88, 10.378, 6.48], [2.409, 6.589, 10.582], [3.668, 3.979, 12.026], [1.123, 5.935, 9.84], [4.791, 5.529, 7.697], [6.104, 4.964, 14.263], [1.417, 8.197, 12.426], [1.972, 9.331, 7.713], [1.638, 6.504, 6.758], [0.127, 0.302, 12.557], [1.33, 2.803, 12.421], [5.217, 4.029, 11.623], [9.27, 1.555, 6.43], [6.573, 7.714, 5.688], [10.29, 6.736, 10.452], [0.367, 1.914, 6.153], [4.869, 4.063, 5.502], [5.754, 10.356, 12.146], [4.868, 2.918, 7.836], [9.285, 6.987, 6.148], [3.149, 9.836, 8.705], [7.846, 2.717, 18.787], [9.59, 3.572, 8.475], [6.321, 9.27, 5.215], [4.836, 1.228, 11.859], [9.541, 9.507, 8.056], [1.692, 0.734, 10.617], [3.066, 2.214, 5.915], [9.576, 5.673, 12.818], [0.346, 6.641, 5.757], [4.687, 4.466, 19.776], [8.493, 4.443, 19.677], [9.945, 0.316, 20.18], [3.043, 0.606, 22.353], [4.519, 8.163, 16.977], [8.293, 9.698, 21.874], [4.62, 8.043, 14.833], [6.542, 7.293, 23.888], [6.418, 1.336, 18.358], [8.096, 0.048, 18.055], [1.112, 5.7, 17.917], [3.059, 1.755, 18.711], [10.043, 5.854, 22.364], [3.039, 4.48, 23.838], [8.296, 3.189, 23.461], [2.608, 8.53, 18.842], [4.794, 8.441, 23.459], [9.944, 8.404, 19.125], [1.294, 6.97, 22.072], [4.792, 1.724, 22.068], [4.793, 6.972, 22.07], [3.041, 9.73, 23.821], [4.896, 5.816, 18.242], [8.074, 9.426, 19.697], [10.049, 5.678, 20.327], [9.736, 2.617, 16.176], [2.744, 8.363, 15.054], [2.757, 0.467, 20.278], [10.041, 7.292, 23.887], [3.043, 5.853, 22.365], [10.434, 3.392, 19.157], [10.226, 7.173, 17.439], [1.369, 0.427, 18.16], [4.16, 0.44, 17.623], [6.542, 5.856, 22.362], [1.272, 4.79, 19.695], [10.047, 2.039, 23.881], [5.452, 6.188, 15.126], [8.293, 8.444, 23.459], [2.817, 3.482, 19.828], [8.298, 4.448, 21.882], [1.297, 1.724, 22.062], [1.288, 9.695, 21.874], [2.246, 0.384, 15.497], [6.545, 9.736, 23.831], [2.57, 2.821, 17.092], [4.798, 9.696, 21.875], [10.048, 4.482, 23.839], [1.148, 9.697, 19.78], [3.043, 2.036, 23.888], [5.009, 2.637, 19.017], [0.75, 8.691, 16.604], [4.789, 4.446, 21.882], [4.792, 3.189, 23.463], [5.082, 10.065, 14.806], [6.544, 4.482, 23.833], [2.696, 9.526, 16.906], [4.407, 7.594, 18.993], [9.069, 6.641, 14.513], [6.47, 8.092, 19.074], [8.292, 6.973, 22.07], [10.045, 0.604, 22.355], [6.543, 2.042, 23.884], [1.293, 8.439, 23.459], [6.543, 0.607, 22.356], [3.046, 7.29, 23.89], [10.042, 9.734, 23.83], [8.294, 1.724, 22.068], [0.013, 5.993, 15.59], [6.597, 5.178, 20.195], [1.296, 3.188, 23.46], [1.293, 4.444, 21.879], [6.83, 6.601, 17.305], [3.945, 7.379, 12.723], [9.793, 1.55, 18.147], [5.878, 7.746, 11.564], [9.918, 8.798, 11.658], [6.269, 1.788, 16.45], [8.565, 5.676, 18.117], [5.63, 3.474, 14.557], [0.827, 4.394, 10.245], [7.718, 2.475, 15.122], [3.23, 6.021, 20.184], [6.663, 0.32, 20.189], [8.485, 7.558, 16.295], [3.967, 1.844, 15.305], [6.476, 8.433, 13.618], [0.999, 4.017, 16.182], [2.515, 3.631, 14.551], [7.671, 5.03, 14.749], [0.975, 9.491, 14.372], [9.577, 8.416, 13.698]]}, "structure_after_r2SCAN": {"cell_angstrom": [10.5, 10.5, 29.0], "elements": "O O Si O O O O O O Si Si O Si Si Si O O O Si O O O Si O O O Si Si O O Si O O O Si O Si O O Si O O O O O Si O Si O Si Si O O Si Si Si O O O O O Si O O O O Si Si O O O O Hf Hf O Hf O O Hf O Hf O O Hf Hf O Hf O Hf O O O O O O Hf O O O O O Hf O Hf O O Hf Hf O O Hf O O O O O O O O O Hf O O O O Hf O O Hf Hf Hf O O Hf O Hf Hf O O O O O Hf O Dy O Sm Dy Dy O O O O Dy O O O Sm O Sm O O Sm O", "tags": "10000100011111010100010000011110100100011101110110011100100100010010101011121212111122212122221111112211112121212221212212112212111122222222112211111111111111111111", "positions_angstrom": [[5.265, 4.526, 10.07], [2.27, 1.735, 8.3], [4.449, 5.534, 6.102], [8.019, 7.15, 5.11], [8.524, 3.012, 6.334], [9.946, 2.067, 10.633], [5.318, 6.712, 5.361], [0.569, 9.319, 8.55], [6.514, 10.289, 7.6], [2.863, 0.762, 9.49], [8.931, 5.887, 11.286], [5.862, 8.571, 9.631], [2.238, 3.862, 12.91], [0.626, 1.421, 11.584], [6.81, 8.898, 8.417], [7.353, 0.441, 13.967], [5.598, 1.404, 5.737], [8.382, 9.07, 9.101], [6.651, 0.181, 6.002], [6.735, 7.722, 7.307], [9.37, 0.597, 7.753], [3.741, 1.311, 13.008], [8.494, 4.187, 7.447], [1.124, 5.967, 8.225], [9.398, 8.479, 6.8], [2.342, 7.92, 7.078], [1.857, 1.486, 6.712], [9.866, 3.55, 10.044], [4.206, 1.139, 10.278], [8.634, 4.432, 10.652], [6.178, 9.93, 13.648], [7.057, 4.287, 8.147], [5.777, 2.501, 11.746], [2.818, 5.676, 6.008], [5.484, 4.293, 8.492], [1.775, 5.449, 12.841], [4.62, 2.615, 6.234], [8.17, 0.663, 5.565], [8.886, 5.684, 7.03], [2.268, 6.868, 12.203], [7.841, 7.069, 11.228], [5.752, 5.171, 12.528], [1.88, 10.378, 6.48], [2.314, 6.554, 10.557], [3.519, 3.874, 11.898], [1.04, 5.883, 9.826], [4.791, 5.529, 7.697], [5.922, 4.904, 14.199], [1.201, 8.075, 12.369], [1.972, 9.331, 7.713], [1.638, 6.504, 6.758], [-0.029, 0.19, 12.396], [1.182, 2.709, 12.398], [5.088, 3.959, 11.592], [9.27, 1.555, 6.43], [6.573, 7.714, 5.688], [10.158, 6.645, 10.354], [0.367, 1.914, 6.153], [4.869, 4.063, 5.502], [5.638, 10.262, 12.084], [4.868, 2.918, 7.836], [9.285, 6.987, 6.148], [3.149, 9.836, 8.705], [7.528, 2.531, 18.678], [9.59, 3.572, 8.475], [6.321, 9.27, 5.215], [4.77, 1.164, 11.825], [9.541, 9.507, 8.056], [1.698, 0.698, 10.601], [3.066, 2.214, 5.915], [9.464, 5.685, 12.753], [0.346, 6.641, 5.757], [4.367, 4.296, 19.649], [8.168, 4.262, 19.534], [9.616, 0.125, 20.048], [2.701, 0.407, 22.218], [4.288, 8.04, 16.927], [7.951, 9.499, 21.739], [4.405, 7.934, 14.79], [6.2, 7.094, 23.753], [6.091, 1.145, 18.226], [7.744, -0.16, 17.922], [0.804, 5.586, 17.81], [2.762, 1.604, 18.635], [9.701, 5.655, 22.229], [2.697, 4.281, 23.703], [7.954, 2.99, 23.326], [2.333, 8.364, 18.771], [4.452, 8.242, 23.323], [9.631, 8.235, 19.015], [0.952, 6.771, 21.937], [4.45, 1.526, 21.932], [4.451, 6.773, 21.935], [2.699, 9.531, 23.686], [4.568, 5.669, 18.129], [7.765, 9.266, 19.594], [9.718, 5.495, 20.193], [9.439, 2.504, 15.943], [2.532, 8.21, 15.014], [2.43, 0.289, 20.162], [9.699, 7.093, 23.752], [2.701, 5.654, 22.229], [10.124, 3.255, 18.966], [9.925, 7.05, 17.33], [1.117, 0.244, 18.052], [3.949, 0.307, 17.565], [6.2, 5.657, 22.226], [0.944, 4.624, 19.572], [9.705, 1.84, 23.746], [5.29, 6.102, 15.101], [7.951, 8.245, 23.324], [2.496, 3.31, 19.734], [7.956, 4.249, 21.746], [0.955, 1.525, 21.927], [0.946, 9.496, 21.739], [2.057, 0.238, 15.462], [6.203, 9.537, 23.695], [2.252, 2.663, 17.022], [4.456, 9.498, 21.74], [9.706, 4.283, 23.704], [0.826, 9.52, 19.662], [2.701, 1.837, 23.753], [4.705, 2.493, 18.879], [0.492, 8.576, 16.551], [4.447, 4.247, 21.747], [4.45, 2.99, 23.328], [4.928, 9.907, 14.716], [6.202, 4.284, 23.697], [2.468, 9.367, 16.854], [4.1, 7.412, 18.951], [8.756, 6.636, 14.413], [6.17, 7.902, 19.021], [7.95, 6.774, 21.935], [9.703, 0.406, 22.22], [6.201, 1.843, 23.749], [0.951, 8.24, 23.324], [6.201, 0.408, 22.221], [2.704, 7.091, 23.755], [9.7, 9.535, 23.694], [7.952, 1.525, 21.933], [-0.253, 6.028, 15.444], [6.274, 5.013, 20.043], [0.954, 2.989, 23.325], [0.951, 4.245, 21.744], [6.522, 6.496, 17.262], [3.768, 7.317, 12.702], [9.498, 1.359, 17.931], [5.72, 7.599, 11.494], [9.728, 8.706, 11.545], [6.063, 1.675, 16.316], [8.26, 5.496, 17.968], [5.429, 3.424, 14.462], [0.784, 4.339, 10.242], [7.476, 2.369, 14.94], [2.897, 5.847, 20.054], [6.337, 0.147, 20.057], [8.174, 7.475, 16.21], [3.801, 1.739, 15.293], [6.331, 8.274, 13.518], [0.725, 3.946, 16.028], [2.415, 3.568, 14.471], [7.502, 4.937, 14.582], [0.721, 9.386, 14.315], [9.247, 8.386, 13.543]]}, "notes_on_the_results": {"known_limit": "Where our DFT code holds a lanthanide's 4f shell in the core, it uses pslibrary's PAW files with an added f projector. That projector was set by agreement with VASP, so a repeat in VASP isn't wholly independent. "}, "run_times": ["melt and quench of 2 cells with the learned potential PET-MAD, 64 runs (164 atoms): 3,714 to 6,602 s each on 4 vCPUs (AMD EPYC).", "r²SCAN relaxation in our DFT code, 128 runs (164 atoms): 125 to 1,239 s each on 16 vCPUs (AMD EPYC, Intel Xeon).", "HSE06 single point in our DFT code, 4 runs (164 atoms): 522 to 854 s each on 16 vCPUs (AMD EPYC, Intel Xeon)."]}